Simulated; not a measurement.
{"formula": "ScGaTe3", "space_group": "Pnma", "property": "relaxed structure and formation energy", "method": {"name": "r²SCAN+rVV10", "program": "dft"}, "notes": ["A learned potential took the relaxation's first steps, and DFT finished it. No distortion of lower symmetry was looked for, except any that an order of spins or orbitals brings, so the crystal may be unstable against one.", "The values with spin–orbit coupling rest on a further run, with no atom moved. All the others leave it out.", "The hull is built from a list of measured and predicted phases of these elements, in the same method. Most of those were relaxed by a learned potential and then loosely by DFT, which in a few left the potential's cell as it was.", "In our tests the cohesive energies of 22 transition metals missed by 0.4 eV per atom on average, and a compound carries its elements' errors in proportion.", "A label such as Te1 counts that element's sites, in the structure's order.", "The formation energy is relative to hcp Sc (ferromagnetic in r²SCAN+rVV10, unlike the real metal; the moments lower that metal by about 40 meV per Sc atom), α-Ga and trigonal Te.", "Our list of phases has no other structure of this formula, so none was compared.", "Without spin–orbit coupling, a narrow gap in r²SCAN+rVV10 of a compound of Sb, Te, Hg or Tl can be too wide as well as too narrow.", "With spin–orbit coupling a gap in r²SCAN+rVV10 is usually too narrow, so it needn't be nearer the real one than the gap without."], "caution": "Some of these results are doubtful; see the notes after them.", "structure": {"cell": {"a": 11.172, "b": 4.126, "c": 13.683}, "sites": [["Sc", "4c", 0.1053, 0.25, 0.1196], ["Ga", "4c", 0.2724, 0.25, 0.7938], ["Te", "4c", 0.0811, 0.25, 0.9031], ["Te", "4c", 0.0866, 0.25, 0.3337], ["Te", "4c", 0.2138, 0.25, 0.6093]], "relaxed_in": "r²SCAN+rVV10", "before_relaxation": {"source": "a guess, made by putting other elements into another crystal's structure, and relaxing or resizing it with learned potentials", "space_group": "Pnma", "cell": {"a": 11.298, "b": 4.165, "c": 13.813}, "sites": [["Sc", "4c", 0.1049, 0.25, 0.1185], ["Ga", "4c", 0.2702, 0.25, 0.7921], ["Te", "4c", 0.0797, 0.25, 0.9022], ["Te", "4c", 0.0905, 0.25, 0.3311], ["Te", "4c", 0.2172, 0.25, 0.6075]]}}, "values": {"formation_energy_eV_per_atom": -0.919, "energy_above_hull_meV_per_atom": 0, "cohesive_energy_eV_per_atom": 3.87, "band_gap_eV": 0.89, "gap_is_direct": true, "least_direct_gap_eV": 0.89, "density_g_per_cm3": 5.24, "volume_Å3_per_atom": 31.54, "magnetic_order": "none", "formation_energy_with_spin_orbit_eV_per_atom": -0.911, "band_gap_with_spin_orbit_eV": 0.66, "least_direct_gap_with_spin_orbit_eV": 0.66, "dimensions_of_bonding": 3, "is_polar": false, "nearest_neighbours_Å": {"Ga–Te": 2.61, "Sc–Te": 2.89}, "neighbours": {"Sc": "6 Te at 2.89 to 2.97 Å and 2 Ga at 3.44 Å [ScTe₆ octahedron, angles 80 to 96°]", "Ga": "4 Te (2 at 2.61 and 2 at 2.65 Å) and 2 Sc at 3.44 Å [GaTe₄ tetrahedron, angles 102 to 112°]", "Te1": "1 Ga at 2.61 Å and 3 Sc (2 at 2.95 and 1 at 2.97 Å)", "Te2": "2 Ga at 2.65 Å (102° apart) and 1 Sc at 2.94 Å", "Te3": "1 Ga at 2.61 Å and 2 Sc at 2.89 Å"}, "lowest_mixture_of_other_formulas": [{"formula": "Ga2Te3", "space_group": "Cc", "share_of_atoms": 0.5, "formation_energy_eV_per_atom": -0.382, "structure_is_from": "the Materials Project"}, {"formula": "Sc2Te3", "space_group": "Fddd", "share_of_atoms": 0.5, "formation_energy_eV_per_atom": -1.442, "structure_is_from": "the Materials Project"}], "energy_above_that_mixture_meV_per_atom": -7}, "notes_on_the_results": {"notes": ["Through its 6 Te, Sc shares edges with 4 Sc and 2 Ga, and corners with 3 Ga. Through its 4 Te, Ga shares edges with 2 Sc, and corners with 3 Sc and 2 Ga (Ga–Te–Ga 102°).", "The relaxed crystal is itself among the listed phases, one built by analogy with a form of ScGaSe₃.", "No moments survive from a start with parallel spins.", "The band gap is direct, at Γ.", "Its band edges weren't searched for again with spin–orbit coupling, so its gap with that may be too wide."], "on_the_method": {"known_error": "On compounds with a large volume per atom in our tests, it missed measured formation enthalpies by 0.06 eV per atom and volumes by 1.7% on average. Its competing phases and elements may have used any of our builds. Put on one zero, their energies agreed within 0.13 meV per atom in nine of ten, but about one magnetic run in fifty ended in another state."}}, "run_times": {"relaxation_and_ground_state": ["The learned potential PET-MAD, first guess at the structure, which DFT may not use (20 atoms): 14 s on 4 vCPUs (Intel Xeon).", "r²SCAN+rVV10 single point, 3 runs (20 atoms): from 13 s (20 k-points, spin-polarised) to 15 s (96 k-points) on 16 vCPUs (AMD EPYC), summing to 41 s.", "r²SCAN+rVV10 single point (20 atoms, 20 k-points): 20 s on 4 vCPUs (AMD EPYC).", "r²SCAN+rVV10 relaxation (20 atoms, 32 k-points, 6 steps): 20 s on 16 vCPUs (AMD EPYC).", "r²SCAN+rVV10 single point with band energies, 2 runs (20 atoms, 40 k-points): 11 s (bands at 4 k-points) and 33 s (bands at 74 k-points) on 16 vCPUs (AMD EPYC).", "r²SCAN+rVV10+SOC single point with band energies (20 atoms, 20 k-points, bands at 10 k-points): 42 s on 16 vCPUs (AMD EPYC).", "Together these used 41 vCPU-minutes."]}}